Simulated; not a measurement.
{"formula": "RbNa2TmF6", "space_group": "R3", "property": "point defect", "of": {"defect": "interstitial H"}, "method": {"name": "HSE06 supercell at one k-point, with the atoms held where r²SCAN left them after a search in PBEsol, and corrected for its size", "program": "VASP 6.6.1, with our DFT code for the band gap and the permittivities, and pydefect 0.10.1 for the correction", "known_error": "Hydrogen's levels were 0.09 eV from measured ones on average in eight semiconductors, though in wide gaps it came out deep where a shallow state is also seen."}, "notes": ["Charges from +1 to −1 were calculated, in a supercell of 60 atoms whose images lie 10.5 Å apart. There, at one mean-value k-point, away from Γ, VASP relaxed twelve defect structures with PBEsol, and then, with r²SCAN, the best at each charge that the defect held. A relaxation stops, often at its first step in the second functional, once it is predicted to gain under 4 meV more in the first or 8 meV in the second, and that gain is counted. One that runs out of steps may have up to 50 meV left. The size correction (after Kumagai and Oba) uses a static permittivity of 4.9 to 5.9 by axis.", "Only its likeliest places were calculated, so a lower one may have been missed. Only the nearest neighbours are listed, so longer bonds may be left out.", "The remaining notes are on the crystal's structure and ground state.", "Tm is calculated as trivalent, with its 4f electrons held in the core, so their moment and levels are left out. Its PAW file is pslibrary's, regenerated with an added f projector that was set by agreement with VASP.", "Tm's empty 4f level may really lie below the conduction band, and narrow the gap.", "The gap in r²SCAN is usually too narrow, unless a real 4f level lies inside it."], "caution": "Some of these results are doubtful; see the notes after them.", "values": {"host_band_gap_eV": 8.53, "stable_charges": [1, -1], "transition_levels": [{"charges": "+1/-1", "above_valence_band_eV": 6.07, "below_conduction_band_eV": 2.45}]}, "structure": {"cell": {"a": 5.939, "c": 15.835}, "sites": [["Rb", "3a", 0, 0, 0], ["Na", "3a", 0, 0, 0.2176], ["Na", "3a", 0, 0, 0.7309], ["Tm", "3a", 0, 0, 0.5267], ["F", "9b", 0.0112, 0.3436, 0.1335], ["F", "9b", 0.1182, 0.7482, 0.2845]], "relaxed_in": "r²SCAN", "starting_structure": "a calculated one from the Alexandria database"}, "ground_state": {"method": "r²SCAN", "program": "our DFT code", "energy_above_hull_meV_per_atom": 58, "magnetic_order_without_4f_moments": "none"}, "notes_on_the_results": {"notes": ["VASP then ran HSE06 on three of the defect's structures and on the perfect cell, with the atoms held. Those are the states that were stable in r²SCAN or might become so, and the hybrid hasn't tested any other charge. The valence-band top is the perfect cell's highest level, moved by r²SCAN's step from its k-point to the true top, and the gap of 8.5 eV is HSE06's by our DFT code. The 4f electrons of Tm are held in the core, so any band edge, level or trapping that they would bring is left out.", "As the Fermi level rises through the gap, the defect's charge goes from +1 to −1. (+1/−1) lies 6.07 eV above the valence-band top and 2.45 eV below the conduction-band bottom. It takes more than one electron at once (negative U), and there the charge 0 lies 0.96 eV higher.", "Counting from the valence-band top, the study from r²SCAN's energies, in the same gap, has (+1/−1) at 5.93 eV.", "At a charge of +1, it has 2 F at 1.14 Å, and one F atom has moved 0.9 Å towards it. At a charge of −1, it has 1 Tm at 2.10 Å, 2 Na at 2.22 Å and 2 F at 2.52 Å, and 2 F atoms have moved 0.7 to 0.8 Å away from it.", "HSE06 often makes so wide a gap too narrow, by a few tenths of an eV or, in the widest, by over 2 eV, so levels may lie further from one edge or both than is given, and one just inside the true gap may be missed."]}, "run_times": {"this_property": ["Our DFT code, r²SCAN single point (10 atoms, 4×4×4 k-mesh): 9 s on 4 vCPUs (Intel Xeon).", "Our DFT code, HSE06 single point with band energies (10 atoms, 50 k-points, bands at 1 k-point): 34 s on 16 vCPUs (Intel Xeon).", "Our DFT code, r²SCAN single point with band energies (10 atoms, 5×5×5 k-mesh, bands at 4 k-points): 14 s on 4 vCPUs (Intel Xeon).", "Our DFT code, r²SCAN DFPT Γ-point phonons, permittivity and Born charges with their ground state (10 atoms, 4×4×4 k-mesh): 2.7 min on 16 vCPUs (Intel Xeon).", "pydefect, finite-size charge corrections, 14 runs: 2 to 3 s each on 4 vCPUs, summing to 30 s.", "Its runs, timed or not, include those on the perfect crystal, and the semilocal search for the defect's structures."]}}